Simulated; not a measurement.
{"formula": "BaYCuS3", "space_group": "Cmcm", "property": "large polarons", "method": {"name": "r²SCAN, by Fröhlich's model and Feynman's solution of it, from the band masses, the Born charges and the vibrations at Γ", "program": "dft", "known_error": "In our tests on six simple semiconductors and halides, the electrons' coupling lay within 20% of the value that follows from measurements in five (listed by Devreese, arXiv:cond-mat/0004497) and was half of it in CuCl (whose measured phonon we took from memory), and holes, edges of d or f bands and compounds of Pb, Bi or Po weren't tested."}, "notes": ["Masses are in electron masses, at the polar phonons' energy from each band edge, and α is the Fröhlich coupling. The model leaves out short-range forces, which can trap a carrier whatever its α.", "Here k is in the reciprocal vectors of the cell that is given.", "The remaining notes are on the crystal's structure and ground state.", "r²SCAN puts Cu's and Ag's filled d levels too high, so such a compound's gap is typically 0.6 to 1.1 eV too narrow, and can close."], "caution": "Some of these results are doubtful; see the notes after them.", "values": {"electron_frohlich_coupling": 1.62, "electron_polaron_binding_meV": 52, "electron_polaron_mass_m_e": 0.83, "hole_frohlich_coupling": 1.97, "hole_polaron_binding_meV": 62, "hole_polaron_mass_m_e": 1.3, "mean_longitudinal_polar_phonon_meV": 31}, "structure": {"cell": {"a": 4.012, "b": 13.524, "c": 10.242}, "sites": [["Ba", "4c", 0, 0.256, 0.25], ["Y", "4a", 0, 0, 0], ["Cu", "4c", 0, 0.5321, 0.25], ["S", "4c", 0, 0.9347, 0.25], ["S", "8f", 0, 0.3687, 0.5644]], "relaxed_in": "r²SCAN", "starting_structure": "a calculated one from the Materials Project"}, "ground_state": {"method": "r²SCAN", "program": "dft", "energy_above_hull_meV_per_atom": 0, "magnetic_order": "none"}, "notes_on_the_results": {"notes": ["ε∞ is 6.03 and ε₀ is 14.1, and 1/ε∞ − 1/ε₀, as a mean over directions, is 0.0948. The longitudinal polar modes that screen most lie between 17 and 40 meV.", "Electrons, at the zone-boundary point k = (0, 1, 0): the conductivity mass is 0.60, and α uses ⟨√m⟩² = 0.64. Summed over the polar modes, α is 1.62, and with a mean phonon of 31 meV the length √(ħ/2mω) is 13.9 Å. The polaron is bound by 51.5 meV, and its mass is 0.83.", "Holes, at Γ: the conductivity mass is 0.79, and α uses ⟨√m⟩² = 0.93. Summed over the polar modes, α is 1.97, and with a mean phonon of 31 meV the length √(ħ/2mω) is 11.5 Å. The polaron is bound by 62.4 meV, and its mass is 1.3. With the band's anisotropy, the coupling is taken to add to the polaron's mass as α = 2.36 would in a round band. By direction and band, the masses run from about 0.36 to 1.8 or more, so one mass stands for them only roughly.", "With so narrow a calculated gap, ε∞ and a light band's mass can be far off, and the polarons' values with them."]}, "run_times": {"this_property": ["r²SCAN DFPT Γ-point phonons, permittivity and Born charges with their ground state (12 atoms, 81 k-points, 160-point k-mesh for the field's response in a reduced basis): 8.4 min on 16 vCPUs (Intel Xeon).", "r²SCAN single point with band energies, 3 runs (12 atoms, 48 k-points): from 6 s (bands at 7 k-points) to 13 s (bands at 56 k-points) on 4 vCPUs (AMD EPYC), summing to 31 s.", "Together these used 2.3 vCPU-hours."]}}